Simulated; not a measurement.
{"material": "amorphous Hf₀.₉Nd₀.₁O₁.₉₅ on GaN", "family": "amorphous insulators on GaN and silicon carbide", "design": {"channel": "GaN", "host": "Hf", "guest": "Nd", "share": 0.1, "nitrogen": 0}, "what": "one periodic stack of amorphous Hf₀.₉Nd₀.₁O₁.₉₅ and GaN(0001), with two interfaces", "formula": "Ga120Hf32Nd4H18N120O79", "method": "Quenched from the melt with the learned potential PET-MAD, and partly relaxed in r²SCAN (our DFT code) with the channel's inner planes held. The barriers use this stack's line-up, HSE06 edges for the channel, and dielectric-dependent PBE0 edges for the vibrating glass. The channel is two mirrored halves, whose backs are capped with hydrogen and face each other across a gap.", "check_against_measurements": {"summary": "Barriers for holes were compared with 18 photoemission values from three groups, mostly of simple oxides on GaN. A change of insulator within one group's values was 0.63 eV off, against 1.03 eV for predicting no change, but among the metal oxides alone it was hardly better than predicting no change. Barriers for electrons failed the same check (1.6 eV off, no better than no change), and oxynitrides, the interface's own dipole and the other properties are unchecked.", "properties": {"barrier for holes": {"bar": "missed, with an error in a change of 0.63 eV, where 0.5 was allowed and predicting no change gives 1.03", "least_change_taken_as_resolved": "0.65 eV"}}, "failed": {"barrier for electrons": "an error in a change of 1.63 eV, against a bar of 0.50 and 1.60 for predicting no change"}}, "known_limit": "Against 12 measured cases on GaN and SiC, ten of this method's conduction edges were within about 0.8 eV, as often high as low. MgO's was about 3 eV too low, and that of an oxide of Al and Ti 1.5 eV too high. So a change in the barrier for electrons between insulators was no better than predicting none. Where our DFT code holds a lanthanide's 4f shell in the core, it uses pslibrary's PAW files with an added f projector. That projector was set by agreement with VASP, so a repeat in VASP isn't wholly independent.", "caveats": ["The learned potential treated Nd as La. DFT has Nd with its 4f shell in the core, so the edges leave out any 4f levels.", "By our own rule, a cell is partly crystallised if its cations' strongest Bragg peak is over half a perfect crystal's. Glassy ones have 0.15 to 0.4 of it, and some lie between.", "The hybrid's gaps of these glasses can miss those of real films by about 2 eV either way. Silica's is 9.9 eV against a measured 8.9 (Afanas'ev and Stesmans, 2000), and MgO's barriers on GaN are 2.3 eV for holes and 0.1 for electrons, against a measured 1.2 and 2.8 (Supardan and colleagues, 2019)."], "against_photoemission": "This very pair wasn't compared. In the check's HfO₂ on GaN, the barrier for holes is 0.31 eV above the median of 2 series of measurements (whose values span 1.3 eV). This design may miss by another amount.", "quench_ps": 13.8, "partly_crystallised": false, "strongest_bragg_peak_of_the_cations": 0.343, "barriers_ev": {"electrons": 1.677, "holes": 1.292}, "r2scan_gap_at_one_k_point_ev": 2.381, "largest_force_left_ev_angstrom": 0.076, "structure_from_learned_potential": {"lattice_angstrom": [[9.567, 5.524, 0.0], [-9.567, 5.524, 0.0], [0.0, 0.0, 44.727]], "sites_fractional": [["Ga", 0.9882, 0.4925, 0.6247], ["Ga", 0.158, 0.8202, 0.6275], ["Ga", 0.0052, 0.9983, 0.6293], ["Ga", 0.163, 0.3417, 0.628], ["Ga", 0.3429, 0.6714, 0.6248], ["Ga", 0.3267, 0.1742, 0.6281], ["Ga", 0.4964, 0.5012, 0.6273], ["Ga", 0.6688, 0.8342, 0.627], ["Ga", 0.4955, 0.9995, 0.6284], ["Ga", 0.6608, 0.3302, 0.6274], ["Ga", 0.8269, 0.6637, 0.6287], ["Ga", 0.8269, 0.1626, 0.627], ["N", 0.1639, 0.6578, 0.6125], ["N", 0.3248, 0.9996, 0.6159], ["N", 0.162, 0.1726, 0.6136], ["N", 0.3326, 0.4997, 0.612], ["N", 0.5047, 0.8402, 0.612], ["N", 0.4966, 0.3335, 0.6134], ["N", 0.6628, 0.6654, 0.613], ["N", 0.8383, 0.0009, 0.6136], ["N", 0.6604, 0.1649, 0.6127], ["N", 0.8257, 0.4983, 0.6126], ["N", 0.9953, 0.8262, 0.6133], ["N", 0.9934, 0.3287, 0.6126], ["Ga", 0.1664, 0.6656, 0.5689], ["Ga", 0.3323, 0.0002, 0.5703], ["Ga", 0.1655, 0.1672, 0.5698], ["Ga", 0.3333, 0.4994, 0.5688], ["Ga", 0.5014, 0.8349, 0.5688], ["Ga", 0.4996, 0.3334, 0.5695], ["Ga", 0.6662, 0.6665, 0.5694], ["Ga", 0.8348, 0.0004, 0.5698], ["Ga", 0.6659, 0.1665, 0.5693], ["Ga", 0.8319, 0.5002, 0.569], ["Ga", 0.999, 0.8322, 0.5697], ["Ga", 0.9995, 0.3321, 0.569], ["N", 0.0, 0.5, 0.5549], ["N", 0.1667, 0.8333, 0.5549], ["N", 0.0, 0.0, 0.5549], ["N", 0.1667, 0.3333, 0.5549], ["N", 0.3333, 0.6667, 0.5549], ["N", 0.3333, 0.1667, 0.5549], ["N", 0.5, 0.5, 0.5549], ["N", 0.6667, 0.8333, 0.5549], ["N", 0.5, 0.0, 0.5549], ["N", 0.6667, 0.3333, 0.5549], ["N", 0.8333, 0.6667, 0.5549], ["N", 0.8333, 0.1667, 0.5549], ["Ga", 0.0, 0.5, 0.5112], ["Ga", 0.1667, 0.8333, 0.5112], ["Ga", 0.0, 0.0, 0.5112], ["Ga", 0.1667, 0.3333, 0.5112], ["Ga", 0.3333, 0.6667, 0.5112], ["Ga", 0.3333, 0.1667, 0.5112], ["Ga", 0.5, 0.5, 0.5112], ["Ga", 0.6667, 0.8333, 0.5112], ["Ga", 0.5, 0.0, 0.5112], ["Ga", 0.6667, 0.3333, 0.5112], ["Ga", 0.8333, 0.6667, 0.5112], ["Ga", 0.8333, 0.1667, 0.5112], ["N", 0.1667, 0.6667, 0.4969], ["N", 0.3333, 1.0, 0.4969], ["N", 0.1667, 0.1667, 0.4969], ["N", 0.3333, 0.5, 0.4969], ["N", 0.5, 0.8333, 0.4969], ["N", 0.5, 0.3333, 0.4969], ["N", 0.6667, 0.6667, 0.4969], ["N", 0.8333, 1.0, 0.4969], ["N", 0.6667, 0.1667, 0.4969], ["N", 0.8333, 0.5, 0.4969], ["N", 0.0, 0.8333, 0.4969], ["N", 1.0, 0.3333, 0.4969], ["Ga", 0.1667, 0.6667, 0.4531], ["Ga", 0.3333, 1.0, 0.4531], ["Ga", 0.1667, 0.1667, 0.4531], ["Ga", 0.3333, 0.5, 0.4531], ["Ga", 0.5, 0.8333, 0.4531], ["Ga", 0.5, 0.3333, 0.4531], ["Ga", 0.6667, 0.6667, 0.4531], ["Ga", 0.8333, 1.0, 0.4531], ["Ga", 0.6667, 0.1667, 0.4531], ["Ga", 0.8333, 0.5, 0.4531], ["Ga", 0.0, 0.8333, 0.4531], ["Ga", 1.0, 0.3333, 0.4531], ["N", 0.0, 0.5, 0.4388], ["N", 0.1667, 0.8333, 0.4388], ["N", 0.0, 0.0, 0.4388], ["N", 0.1667, 0.3333, 0.4388], ["N", 0.3333, 0.6667, 0.4388], ["N", 0.3333, 0.1667, 0.4388], ["N", 0.5, 0.5, 0.4388], ["N", 0.6667, 0.8333, 0.4388], ["N", 0.5, 0.0, 0.4388], ["N", 0.6667, 0.3333, 0.4388], ["N", 0.8333, 0.6667, 0.4388], ["N", 0.8333, 0.1667, 0.4388], ["Ga", 0.0, 0.5, 0.395], ["Ga", 0.1667, 0.8333, 0.395], ["Ga", 0.0, 0.0, 0.395], ["Ga", 0.1667, 0.3333, 0.395], ["Ga", 0.3333, 0.6667, 0.395], ["Ga", 0.3333, 0.1667, 0.395], ["Ga", 0.5, 0.5, 0.395], ["Ga", 0.6667, 0.8333, 0.395], ["Ga", 0.5, 0.0, 0.395], ["Ga", 0.6667, 0.3333, 0.395], ["Ga", 0.8333, 0.6667, 0.395], ["Ga", 0.8333, 0.1667, 0.395], ["N", 0.1667, 0.6667, 0.3807], ["N", 0.3333, 1.0, 0.3807], ["N", 0.1667, 0.1667, 0.3807], ["N", 0.3333, 0.5, 0.3807], ["N", 0.5, 0.8333, 0.3807], ["N", 0.5, 0.3333, 0.3807], ["N", 0.6667, 0.6667, 0.3807], ["N", 0.8333, 1.0, 0.3807], ["N", 0.6667, 0.1667, 0.3807], ["N", 0.8333, 0.5, 0.3807], ["N", 0.0, 0.8333, 0.3807], ["N", 1.0, 0.3333, 0.3807], ["H", 0.3333, 1.0, 0.3579], ["H", 0.1667, 0.1667, 0.3579], ["H", 0.3333, 0.5, 0.3579], ["H", 0.5, 0.8333, 0.3579], ["H", 0.6667, 0.6667, 0.3579], ["H", 0.6667, 0.1667, 0.3579], ["H", 0.8333, 0.5, 0.3579], ["H", 0.0, 0.8333, 0.3579], ["H", 1.0, 0.3333, 0.3579], ["Ga", 0.0014, 0.4948, 0.0024], ["Ga", 0.1738, 0.8356, 0.0026], ["Ga", 0.0059, 0.0034, 0.9998], ["Ga", 0.173, 0.3342, 0.0008], ["Ga", 0.3337, 0.6651, 0.9991], ["Ga", 0.3436, 0.166, 0.9989], ["Ga", 0.5067, 0.5015, 0.0003], ["Ga", 0.6714, 0.8358, 0.0004], ["Ga", 0.5053, 1.0, 0.9989], ["Ga", 0.6701, 0.3332, 0.0015], ["Ga", 0.8388, 0.6688, 0.001], ["Ga", 0.834, 0.1645, 0.9978], ["N", 0.1674, 0.6651, 0.0149], ["N", 0.3419, 0.002, 0.015], ["N", 0.1758, 0.1673, 0.0133], ["N", 0.3398, 0.5013, 0.0141], ["N", 0.5016, 0.8317, 0.0135], ["N", 0.5037, 0.3346, 0.0145], ["N", 0.671, 0.669, 0.0145], ["N", 0.8386, 0.0023, 0.0136], ["N", 0.67, 0.1658, 0.0142], ["N", 0.8364, 0.5012, 0.0148], ["N", 0.0052, 0.8369, 0.0147], ["N", 0.0018, 0.326, 0.0149], ["Ga", 0.1671, 0.6664, 0.0584], ["Ga", 0.3353, 0.0012, 0.0583], ["Ga", 0.1683, 0.1667, 0.0575], ["Ga", 0.3344, 0.5005, 0.0579], ["Ga", 0.4999, 0.8332, 0.0575], ["Ga", 0.5, 0.3333, 0.0581], ["Ga", 0.667, 0.6669, 0.0581], ["Ga", 0.8343, 0.001, 0.0577], ["Ga", 0.6672, 0.1659, 0.0578], ["Ga", 0.8336, 0.5003, 0.0584], ["Ga", 0.0006, 0.8341, 0.0582], ["Ga", 0.9997, 0.3311, 0.0582], ["N", 0.0, 0.5, 0.0724], ["N", 0.1667, 0.8333, 0.0724], ["N", 0.0, 0.0, 0.0724], ["N", 0.1667, 0.3333, 0.0724], ["N", 0.3333, 0.6667, 0.0724], ["N", 0.3333, 0.1667, 0.0724], ["N", 0.5, 0.5, 0.0724], ["N", 0.6667, 0.8333, 0.0724], ["N", 0.5, 0.0, 0.0724], ["N", 0.6667, 0.3333, 0.0724], ["N", 0.8333, 0.6667, 0.0724], ["N", 0.8333, 0.1667, 0.0724], ["Ga", 0.0, 0.5, 0.1161], ["Ga", 0.1667, 0.8333, 0.1161], ["Ga", 0.0, 0.0, 0.1161], ["Ga", 0.1667, 0.3333, 0.1161], ["Ga", 0.3333, 0.6667, 0.1161], ["Ga", 0.3333, 0.1667, 0.1161], ["Ga", 0.5, 0.5, 0.1161], ["Ga", 0.6667, 0.8333, 0.1161], ["Ga", 0.5, 0.0, 0.1161], ["Ga", 0.6667, 0.3333, 0.1161], ["Ga", 0.8333, 0.6667, 0.1161], ["Ga", 0.8333, 0.1667, 0.1161], ["N", 0.1667, 0.6667, 0.1304], ["N", 0.3333, 1.0, 0.1304], ["N", 0.1667, 0.1667, 0.1304], ["N", 0.3333, 0.5, 0.1304], ["N", 0.5, 0.8333, 0.1304], ["N", 0.5, 0.3333, 0.1304], ["N", 0.6667, 0.6667, 0.1304], ["N", 0.8333, 1.0, 0.1304], ["N", 0.6667, 0.1667, 0.1304], ["N", 0.8333, 0.5, 0.1304], ["N", 0.0, 0.8333, 0.1304], ["N", 1.0, 0.3333, 0.1304], ["Ga", 0.1667, 0.6667, 0.1742], ["Ga", 0.3333, 1.0, 0.1742], ["Ga", 0.1667, 0.1667, 0.1742], ["Ga", 0.3333, 0.5, 0.1742], ["Ga", 0.5, 0.8333, 0.1742], ["Ga", 0.5, 0.3333, 0.1742], ["Ga", 0.6667, 0.6667, 0.1742], ["Ga", 0.8333, 1.0, 0.1742], ["Ga", 0.6667, 0.1667, 0.1742], ["Ga", 0.8333, 0.5, 0.1742], ["Ga", 0.0, 0.8333, 0.1742], ["Ga", 1.0, 0.3333, 0.1742], ["N", 0.0, 0.5, 0.1885], ["N", 0.1667, 0.8333, 0.1885], ["N", 0.0, 0.0, 0.1885], ["N", 0.1667, 0.3333, 0.1885], ["N", 0.3333, 0.6667, 0.1885], ["N", 0.3333, 0.1667, 0.1885], ["N", 0.5, 0.5, 0.1885], ["N", 0.6667, 0.8333, 0.1885], ["N", 0.5, 0.0, 0.1885], ["N", 0.6667, 0.3333, 0.1885], ["N", 0.8333, 0.6667, 0.1885], ["N", 0.8333, 0.1667, 0.1885], ["Ga", 0.0, 0.5, 0.2323], ["Ga", 0.1667, 0.8333, 0.2323], ["Ga", 0.0, 0.0, 0.2323], ["Ga", 0.1667, 0.3333, 0.2323], ["Ga", 0.3333, 0.6667, 0.2323], ["Ga", 0.3333, 0.1667, 0.2323], ["Ga", 0.5, 0.5, 0.2323], ["Ga", 0.6667, 0.8333, 0.2323], ["Ga", 0.5, 0.0, 0.2323], ["Ga", 0.6667, 0.3333, 0.2323], ["Ga", 0.8333, 0.6667, 0.2323], ["Ga", 0.8333, 0.1667, 0.2323], ["N", 0.1667, 0.6667, 0.2466], ["N", 0.3333, 1.0, 0.2466], ["N", 0.1667, 0.1667, 0.2466], ["N", 0.3333, 0.5, 0.2466], ["N", 0.5, 0.8333, 0.2466], ["N", 0.5, 0.3333, 0.2466], ["N", 0.6667, 0.6667, 0.2466], ["N", 0.8333, 1.0, 0.2466], ["N", 0.6667, 0.1667, 0.2466], ["N", 0.8333, 0.5, 0.2466], ["N", 0.0, 0.8333, 0.2466], ["N", 1.0, 0.3333, 0.2466], ["H", 0.3333, 1.0, 0.2694], ["H", 0.1667, 0.1667, 0.2694], ["H", 0.3333, 0.5, 0.2694], ["H", 0.5, 0.8333, 0.2694], ["H", 0.6667, 0.6667, 0.2694], ["H", 0.6667, 0.1667, 0.2694], ["H", 0.8333, 0.5, 0.2694], ["H", 0.0, 0.8333, 0.2694], ["H", 1.0, 0.3333, 0.2694], ["O", 0.1905, 0.2734, 0.734], ["O", 0.6502, 0.2851, 0.8459], ["Hf", 0.6797, 0.4645, 0.8636], ["O", 0.5462, 0.5081, 0.9585], ["O", 0.3164, 0.5487, 0.8432], ["Hf", 0.3323, 0.0423, 0.8056], ["O", 0.9743, 0.4804, 0.9106], ["Hf", 0.0114, 0.0437, 0.8073], ["O", 0.2274, 0.1496, 0.799], ["O", 0.4559, 0.1655, 0.9005], ["O", 0.0957, 0.8615, 0.724], ["O", 0.4285, 0.1733, 0.7689], ["O", 0.4898, 0.0011, 0.7994], ["O", 0.9754, 0.474, 0.667], ["Hf", 0.0069, 0.7002, 0.8162], ["O", 0.9835, 0.446, 0.9626], ["O", 0.0504, 0.9785, 0.6678], ["O", 0.794, 0.1634, 0.6677], ["O", 0.6921, 0.8522, 0.6676], ["O", 0.693, 0.27, 0.7779], ["Hf", 0.5221, 0.6741, 0.7448], ["O", 0.7958, 0.1446, 0.9561], ["Hf", 0.1485, 0.4869, 0.9353], ["O", 0.5491, 0.8436, 0.7266], ["O", 0.0264, 0.2814, 0.9121], ["O", 0.5081, 0.4778, 0.7789], ["Hf", 0.0267, 0.8488, 0.9352], ["O", 0.1513, 0.616, 0.725], ["Hf", 0.6569, 0.9736, 0.9267], ["Hf", 0.3148, 0.2051, 0.8739], ["O", 0.1802, 0.338, 0.959], ["Hf", 0.5301, 0.348, 0.9307], ["O", 0.7085, 0.1573, 0.9021], ["O", 0.4612, 0.9243, 0.9027], ["O", 0.7969, 0.6477, 0.6699], ["Hf", 0.5502, 0.0804, 0.7574], ["O", 0.1132, 0.1557, 0.8798], ["Nd", 0.8938, 0.8543, 0.7033], ["O", 0.1394, 0.7919, 0.9066], ["O", 0.5247, 0.7236, 0.7888], ["O", 0.5737, 0.7659, 0.9074], ["Hf", 0.1367, 0.4662, 0.8194], ["Hf", 0.6793, 0.6847, 0.9334], ["O", 0.8054, 0.9349, 0.8198], ["O", 0.3382, 0.3149, 0.9127], ["O", 0.5704, 0.7338, 0.8457], ["Hf", 0.645, 0.9722, 0.6913], ["O", 0.3625, 0.0746, 0.8494], ["Hf", 0.9405, 0.1864, 0.8712], ["Hf", 0.8211, 0.3256, 0.6946], ["O", 0.973, 0.3149, 0.7851], ["O", 0.7307, 0.1087, 0.8415], ["Hf", 0.3092, 0.3532, 0.6941], ["Nd", 0.7316, 0.4957, 0.7692], ["Hf", 0.3387, 0.2993, 0.7643], ["Nd", 0.2816, 0.9909, 0.6921], ["O", 0.6804, 0.8434, 0.9586], ["Nd", 0.8027, 0.8067, 0.8614], ["O", 0.0091, 0.8783, 0.8296], ["Hf", 0.5579, 0.0921, 0.8678], ["Hf", 0.1766, 0.6017, 0.6815], ["Hf", 0.0659, 0.6255, 0.8812], ["O", 0.4469, 0.3758, 0.8503], ["Hf", 0.6134, 0.91, 0.814], ["O", 0.4873, 0.4891, 0.6695], ["O", 0.6675, 0.3437, 0.6693], ["O", 0.3168, 0.204, 0.6698], ["O", 0.1904, 0.8657, 0.9617], ["O", 0.774, 0.4498, 0.7206], ["O", 0.3617, 0.6831, 0.6655], ["O", 0.958, 0.6937, 0.7723], ["O", 0.7035, 0.3874, 0.9055], ["O", 0.8658, 0.4902, 0.8114], ["Hf", 0.8735, 0.1394, 0.749], ["O", 0.8116, 0.0038, 0.8923], ["O", 0.6103, 0.5413, 0.8991], ["O", 0.1882, 0.0324, 0.9155], ["O", 0.2572, 0.4178, 0.7885], ["O", 0.6745, 0.645, 0.728], ["O", 0.386, 0.1698, 0.9578], ["O", 0.679, 0.5858, 0.8288], ["O", 0.1384, 0.6507, 0.8387], ["O", 0.831, 0.0201, 0.714], ["O", 0.3554, 0.931, 0.7409], ["O", 0.2925, 0.6333, 0.9596], ["O", 0.97, 0.3317, 0.7253], ["O", 0.6849, 0.1481, 0.7216], ["Hf", 0.8125, 0.3208, 0.9322], ["Hf", 0.4272, 0.7313, 0.8761], ["O", 0.462, 0.3598, 0.7229], ["O", 0.7046, 0.0356, 0.7753], ["O", 0.1944, 0.8518, 0.7954], ["O", 0.0243, 0.0173, 0.9575], ["O", 0.0373, 0.2045, 0.831], ["Hf", 0.1465, 0.449, 0.751], ["Hf", 0.4798, 0.5484, 0.8202], ["Hf", 0.1358, 0.1846, 0.9278], ["O", 0.4918, 0.995, 0.6701], ["O", 0.8511, 0.6968, 0.96], ["O", 0.9701, 0.3749, 0.8502], ["O", 0.1644, 0.7727, 0.668], ["O", 0.477, 0.8955, 0.8489], ["O", 0.8935, 0.6249, 0.8629], ["Hf", 0.8061, 0.2876, 0.8141], ["O", 0.8601, 0.7954, 0.91], ["O", 0.1541, 0.5884, 0.7818], ["O", 0.9687, 0.044, 0.7653], ["O", 0.2401, 0.6059, 0.8966], ["Hf", 0.3467, 0.9874, 0.9309], ["Hf", 0.6465, 0.4921, 0.6944], ["Hf", 0.1567, 0.7683, 0.7527], ["O", 0.5031, 0.9879, 0.957], ["O", 0.3385, 0.5349, 0.7279], ["O", 0.1805, 0.3966, 0.6692], ["O", 0.6746, 0.3349, 0.96]]}, "structure_after_r2scan": {"lattice_angstrom": [[9.567, 5.524, 0.0], [-9.567, 5.524, 0.0], [0.0, 0.0, 44.727]], "sites_fractional": [["Ga", 0.9906, 0.4931, 0.6251], ["Ga", 0.1593, 0.8192, 0.6276], ["Ga", 0.0069, 0.998, 0.6292], ["Ga", 0.1649, 0.3414, 0.628], ["Ga", 0.3441, 0.6714, 0.6251], ["Ga", 0.3287, 0.1734, 0.6286], ["Ga", 0.4975, 0.5008, 0.6273], ["Ga", 0.67, 0.8348, 0.6272], ["Ga", 0.4966, 0.9999, 0.6289], ["Ga", 0.6628, 0.3311, 0.6274], ["Ga", 0.8284, 0.6646, 0.6287], ["Ga", 0.8284, 0.1627, 0.6274], ["N", 0.1655, 0.6577, 0.6123], ["N", 0.3258, 0.9991, 0.6159], ["N", 0.1646, 0.1727, 0.6138], ["N", 0.334, 0.4999, 0.612], ["N", 0.506, 0.8407, 0.6122], ["N", 0.4978, 0.333, 0.6134], ["N", 0.664, 0.6658, 0.6131], ["N", 0.8397, 0.0014, 0.6138], ["N", 0.662, 0.1653, 0.613], ["N", 0.8281, 0.4992, 0.6129], ["N", 0.997, 0.826, 0.6132], ["N", 0.9948, 0.3289, 0.6128], ["Ga", 0.1666, 0.6655, 0.5689], ["Ga", 0.3325, 0.0002, 0.5705], ["Ga", 0.166, 0.1675, 0.57], ["Ga", 0.3334, 0.4995, 0.5689], ["Ga", 0.5016, 0.8352, 0.569], ["Ga", 0.4997, 0.3332, 0.5696], ["Ga", 0.6664, 0.6666, 0.5695], ["Ga", 0.8349, 0.0005, 0.57], ["Ga", 0.6659, 0.1664, 0.5695], ["Ga", 0.8323, 0.5004, 0.5692], ["Ga", 0.9992, 0.8321, 0.5697], ["Ga", 0.9996, 0.3321, 0.5692], ["N", 0.0, 0.5, 0.5549], ["N", 0.1667, 0.8333, 0.5549], ["N", 0.0, 0.0, 0.5549], ["N", 0.1667, 0.3333, 0.5549], ["N", 0.3333, 0.6667, 0.5549], ["N", 0.3333, 0.1667, 0.5549], ["N", 0.5, 0.5, 0.5549], ["N", 0.6667, 0.8333, 0.5549], ["N", 0.5, 0.0, 0.5549], ["N", 0.6667, 0.3333, 0.5549], ["N", 0.8333, 0.6667, 0.5549], ["N", 0.8333, 0.1667, 0.5549], ["Ga", 0.0, 0.5, 0.5112], ["Ga", 0.1667, 0.8333, 0.5112], ["Ga", 0.0, 0.0, 0.5112], ["Ga", 0.1667, 0.3333, 0.5112], ["Ga", 0.3333, 0.6667, 0.5112], ["Ga", 0.3333, 0.1667, 0.5112], ["Ga", 0.5, 0.5, 0.5112], ["Ga", 0.6667, 0.8333, 0.5112], ["Ga", 0.5, 0.0, 0.5112], ["Ga", 0.6667, 0.3333, 0.5112], ["Ga", 0.8333, 0.6667, 0.5112], ["Ga", 0.8333, 0.1667, 0.5112], ["N", 0.1667, 0.6667, 0.4969], ["N", 0.3333, 1.0, 0.4969], ["N", 0.1667, 0.1667, 0.4969], ["N", 0.3333, 0.5, 0.4969], ["N", 0.5, 0.8333, 0.4969], ["N", 0.5, 0.3333, 0.4969], ["N", 0.6667, 0.6667, 0.4969], ["N", 0.8333, 1.0, 0.4969], ["N", 0.6667, 0.1667, 0.4969], ["N", 0.8333, 0.5, 0.4969], ["N", 0.0, 0.8333, 0.4969], ["N", 1.0, 0.3333, 0.4969], ["Ga", 0.1667, 0.6667, 0.4531], ["Ga", 0.3333, 1.0, 0.4531], ["Ga", 0.1667, 0.1667, 0.4531], ["Ga", 0.3333, 0.5, 0.4531], ["Ga", 0.5, 0.8333, 0.4531], ["Ga", 0.5, 0.3333, 0.4531], ["Ga", 0.6667, 0.6667, 0.4531], ["Ga", 0.8333, 1.0, 0.4531], ["Ga", 0.6667, 0.1667, 0.4531], ["Ga", 0.8333, 0.5, 0.4531], ["Ga", 0.0, 0.8333, 0.4531], ["Ga", 1.0, 0.3333, 0.4531], ["N", 0.0, 0.5, 0.4388], ["N", 0.1667, 0.8333, 0.4388], ["N", 0.0, 0.0, 0.4388], ["N", 0.1667, 0.3333, 0.4388], ["N", 0.3333, 0.6667, 0.4388], ["N", 0.3333, 0.1667, 0.4388], ["N", 0.5, 0.5, 0.4388], ["N", 0.6667, 0.8333, 0.4388], ["N", 0.5, 0.0, 0.4388], ["N", 0.6667, 0.3333, 0.4388], ["N", 0.8333, 0.6667, 0.4388], ["N", 0.8333, 0.1667, 0.4388], ["Ga", 0.0, 0.5, 0.395], ["Ga", 0.1667, 0.8333, 0.395], ["Ga", 0.0, 0.0, 0.395], ["Ga", 0.1667, 0.3333, 0.395], ["Ga", 0.3333, 0.6667, 0.395], ["Ga", 0.3333, 0.1667, 0.395], ["Ga", 0.5, 0.5, 0.395], ["Ga", 0.6667, 0.8333, 0.395], ["Ga", 0.5, 0.0, 0.395], ["Ga", 0.6667, 0.3333, 0.395], ["Ga", 0.8333, 0.6667, 0.395], ["Ga", 0.8333, 0.1667, 0.395], ["N", 0.1667, 0.6667, 0.3807], ["N", 0.3333, 1.0, 0.3807], ["N", 0.1667, 0.1667, 0.3807], ["N", 0.3333, 0.5, 0.3807], ["N", 0.5, 0.8333, 0.3807], ["N", 0.5, 0.3333, 0.3807], ["N", 0.6667, 0.6667, 0.3807], ["N", 0.8333, 1.0, 0.3807], ["N", 0.6667, 0.1667, 0.3807], ["N", 0.8333, 0.5, 0.3807], ["N", 0.0, 0.8333, 0.3807], ["N", 1.0, 0.3333, 0.3807], ["H", 0.3333, 1.0, 0.3579], ["H", 0.1667, 0.1667, 0.3579], ["H", 0.3333, 0.5, 0.3579], ["H", 0.5, 0.8333, 0.3579], ["H", 0.6667, 0.6667, 0.3579], ["H", 0.6667, 0.1667, 0.3579], ["H", 0.8333, 0.5, 0.3579], ["H", 0.0, 0.8333, 0.3579], ["H", 1.0, 0.3333, 0.3579], ["Ga", 0.9987, 0.4956, 0.0021], ["Ga", 0.1706, 0.8364, 0.0019], ["Ga", 0.0029, 0.0039, 0.9994], ["Ga", 0.1697, 0.3345, 0.0002], ["Ga", 0.3303, 0.6651, 0.9987], ["Ga", 0.3407, 0.1671, 0.9988], ["Ga", 0.5042, 0.5025, 0.0001], ["Ga", 0.6685, 0.8368, 0.0002], ["Ga", 0.5021, 0.0008, 0.9986], ["Ga", 0.667, 0.3338, 0.0012], ["Ga", 0.8358, 0.6698, 0.0005], ["Ga", 0.831, 0.1655, 0.9974], ["N", 0.1648, 0.6661, 0.0147], ["N", 0.3388, 0.0024, 0.0148], ["N", 0.1729, 0.168, 0.0132], ["N", 0.3368, 0.5013, 0.0138], ["N", 0.4987, 0.8323, 0.0133], ["N", 0.5015, 0.3355, 0.0145], ["N", 0.6687, 0.6701, 0.0144], ["N", 0.836, 0.0031, 0.0135], ["N", 0.6676, 0.1667, 0.014], ["N", 0.8338, 0.5019, 0.0145], ["N", 0.0025, 0.8375, 0.0145], ["N", 0.9995, 0.327, 0.0147], ["Ga", 0.1668, 0.6667, 0.0582], ["Ga", 0.3349, 0.0011, 0.058], ["Ga", 0.1679, 0.1669, 0.0574], ["Ga", 0.3339, 0.5004, 0.0576], ["Ga", 0.4994, 0.8332, 0.0573], ["Ga", 0.4998, 0.3335, 0.058], ["Ga", 0.6668, 0.6672, 0.058], ["Ga", 0.834, 0.0011, 0.0575], ["Ga", 0.6669, 0.1661, 0.0576], ["Ga", 0.8333, 0.5005, 0.0582], ["Ga", 0.0002, 0.8342, 0.058], ["Ga", 0.9994, 0.3312, 0.058], ["N", 0.0, 0.5, 0.0724], ["N", 0.1667, 0.8333, 0.0724], ["N", 0.0, 0.0, 0.0724], ["N", 0.1667, 0.3333, 0.0724], ["N", 0.3333, 0.6667, 0.0724], ["N", 0.3333, 0.1667, 0.0724], ["N", 0.5, 0.5, 0.0724], ["N", 0.6667, 0.8333, 0.0724], ["N", 0.5, 0.0, 0.0724], ["N", 0.6667, 0.3333, 0.0724], ["N", 0.8333, 0.6667, 0.0724], ["N", 0.8333, 0.1667, 0.0724], ["Ga", 0.0, 0.5, 0.1161], ["Ga", 0.1667, 0.8333, 0.1161], ["Ga", 0.0, 0.0, 0.1161], ["Ga", 0.1667, 0.3333, 0.1161], ["Ga", 0.3333, 0.6667, 0.1161], ["Ga", 0.3333, 0.1667, 0.1161], ["Ga", 0.5, 0.5, 0.1161], ["Ga", 0.6667, 0.8333, 0.1161], ["Ga", 0.5, 0.0, 0.1161], ["Ga", 0.6667, 0.3333, 0.1161], ["Ga", 0.8333, 0.6667, 0.1161], ["Ga", 0.8333, 0.1667, 0.1161], ["N", 0.1667, 0.6667, 0.1304], ["N", 0.3333, 1.0, 0.1304], ["N", 0.1667, 0.1667, 0.1304], ["N", 0.3333, 0.5, 0.1304], ["N", 0.5, 0.8333, 0.1304], ["N", 0.5, 0.3333, 0.1304], ["N", 0.6667, 0.6667, 0.1304], ["N", 0.8333, 1.0, 0.1304], ["N", 0.6667, 0.1667, 0.1304], ["N", 0.8333, 0.5, 0.1304], ["N", 0.0, 0.8333, 0.1304], ["N", 1.0, 0.3333, 0.1304], ["Ga", 0.1667, 0.6667, 0.1742], ["Ga", 0.3333, 1.0, 0.1742], ["Ga", 0.1667, 0.1667, 0.1742], ["Ga", 0.3333, 0.5, 0.1742], ["Ga", 0.5, 0.8333, 0.1742], ["Ga", 0.5, 0.3333, 0.1742], ["Ga", 0.6667, 0.6667, 0.1742], ["Ga", 0.8333, 1.0, 0.1742], ["Ga", 0.6667, 0.1667, 0.1742], ["Ga", 0.8333, 0.5, 0.1742], ["Ga", 0.0, 0.8333, 0.1742], ["Ga", 1.0, 0.3333, 0.1742], ["N", 0.0, 0.5, 0.1885], ["N", 0.1667, 0.8333, 0.1885], ["N", 0.0, 0.0, 0.1885], ["N", 0.1667, 0.3333, 0.1885], ["N", 0.3333, 0.6667, 0.1885], ["N", 0.3333, 0.1667, 0.1885], ["N", 0.5, 0.5, 0.1885], ["N", 0.6667, 0.8333, 0.1885], ["N", 0.5, 0.0, 0.1885], ["N", 0.6667, 0.3333, 0.1885], ["N", 0.8333, 0.6667, 0.1885], ["N", 0.8333, 0.1667, 0.1885], ["Ga", 0.0, 0.5, 0.2323], ["Ga", 0.1667, 0.8333, 0.2323], ["Ga", 0.0, 0.0, 0.2323], ["Ga", 0.1667, 0.3333, 0.2323], ["Ga", 0.3333, 0.6667, 0.2323], ["Ga", 0.3333, 0.1667, 0.2323], ["Ga", 0.5, 0.5, 0.2323], ["Ga", 0.6667, 0.8333, 0.2323], ["Ga", 0.5, 0.0, 0.2323], ["Ga", 0.6667, 0.3333, 0.2323], ["Ga", 0.8333, 0.6667, 0.2323], ["Ga", 0.8333, 0.1667, 0.2323], ["N", 0.1667, 0.6667, 0.2466], ["N", 0.3333, 1.0, 0.2466], ["N", 0.1667, 0.1667, 0.2466], ["N", 0.3333, 0.5, 0.2466], ["N", 0.5, 0.8333, 0.2466], ["N", 0.5, 0.3333, 0.2466], ["N", 0.6667, 0.6667, 0.2466], ["N", 0.8333, 1.0, 0.2466], ["N", 0.6667, 0.1667, 0.2466], ["N", 0.8333, 0.5, 0.2466], ["N", 0.0, 0.8333, 0.2466], ["N", 1.0, 0.3333, 0.2466], ["H", 0.3333, 1.0, 0.2694], ["H", 0.1667, 0.1667, 0.2694], ["H", 0.3333, 0.5, 0.2694], ["H", 0.5, 0.8333, 0.2694], ["H", 0.6667, 0.6667, 0.2694], ["H", 0.6667, 0.1667, 0.2694], ["H", 0.8333, 0.5, 0.2694], ["H", 0.0, 0.8333, 0.2694], ["H", 1.0, 0.3333, 0.2694], ["O", 0.1945, 0.2675, 0.7332], ["O", 0.6377, 0.2897, 0.8455], ["Hf", 0.6712, 0.4691, 0.8636], ["O", 0.5385, 0.5102, 0.9585], ["O", 0.3129, 0.5574, 0.8426], ["Hf", 0.325, 0.0431, 0.8058], ["O", 0.9661, 0.4839, 0.9107], ["Hf", 0.0129, 0.0597, 0.8097], ["O", 0.2271, 0.1582, 0.8013], ["O", 0.4468, 0.1692, 0.9005], ["O", 0.0857, 0.8607, 0.7233], ["O", 0.4165, 0.1704, 0.7685], ["O", 0.4815, 0.002, 0.7988], ["O", 0.9797, 0.4743, 0.6673], ["Hf", 0.9967, 0.7034, 0.8159], ["O", 0.9775, 0.4479, 0.9624], ["O", 0.0501, 0.9758, 0.6675], ["O", 0.7946, 0.1639, 0.6681], ["O", 0.694, 0.8559, 0.6677], ["O", 0.6813, 0.2745, 0.7773], ["Hf", 0.519, 0.6714, 0.745], ["O", 0.7903, 0.1471, 0.9559], ["Hf", 0.1411, 0.488, 0.9347], ["O", 0.5449, 0.8395, 0.7264], ["O", 0.0173, 0.2835, 0.911], ["O", 0.5067, 0.4847, 0.7789], ["Hf", 0.0175, 0.8487, 0.9343], ["O", 0.1473, 0.6198, 0.7254], ["Hf", 0.6499, 0.9764, 0.9264], ["Hf", 0.3046, 0.2083, 0.8732], ["O", 0.1699, 0.336, 0.9584], ["Hf", 0.5211, 0.3508, 0.9302], ["O", 0.7002, 0.1604, 0.9021], ["O", 0.4532, 0.9276, 0.9026], ["O", 0.7987, 0.6529, 0.67], ["Hf", 0.5434, 0.0835, 0.7573], ["O", 0.0995, 0.1507, 0.8785], ["Nd", 0.8894, 0.8547, 0.7023], ["O", 0.1282, 0.7933, 0.9057], ["O", 0.5269, 0.7316, 0.7886], ["O", 0.5648, 0.7684, 0.9074], ["Hf", 0.1284, 0.4636, 0.82], ["Hf", 0.6708, 0.6874, 0.9329], ["O", 0.8092, 0.96, 0.8233], ["O", 0.3259, 0.3147, 0.9122], ["O", 0.5678, 0.7445, 0.8458], ["Hf", 0.6434, 0.9722, 0.692], ["O", 0.3545, 0.0771, 0.8495], ["Hf", 0.9291, 0.1903, 0.8705], ["Hf", 0.8219, 0.3273, 0.695], ["O", 0.9613, 0.3198, 0.785], ["O", 0.721, 0.1178, 0.8413], ["Hf", 0.3108, 0.3499, 0.6944], ["Nd", 0.7261, 0.5004, 0.768], ["Hf", 0.3354, 0.3022, 0.7651], ["Nd", 0.2728, 0.9829, 0.6917], ["O", 0.6725, 0.8454, 0.9585], ["Nd", 0.7978, 0.8109, 0.8609], ["O", 0.9986, 0.8819, 0.8291], ["Hf", 0.5489, 0.0978, 0.8681], ["Hf", 0.1802, 0.5987, 0.6825], ["Hf", 0.0555, 0.6255, 0.8806], ["O", 0.4396, 0.3813, 0.8502], ["Hf", 0.6102, 0.918, 0.8149], ["O", 0.4885, 0.4865, 0.6691], ["O", 0.6722, 0.3489, 0.669], ["O", 0.3189, 0.1988, 0.6706], ["O", 0.182, 0.8667, 0.9612], ["O", 0.7749, 0.4521, 0.7208], ["O", 0.3634, 0.6826, 0.6656], ["O", 0.9501, 0.6938, 0.7716], ["O", 0.6947, 0.3896, 0.9051], ["O", 0.8485, 0.4955, 0.811], ["Hf", 0.8681, 0.1419, 0.7498], ["O", 0.8015, 0.0058, 0.8917], ["O", 0.599, 0.5417, 0.8994], ["O", 0.1795, 0.0343, 0.9152], ["O", 0.2507, 0.4204, 0.7876], ["O", 0.6777, 0.6512, 0.7279], ["O", 0.3782, 0.1727, 0.9576], ["O", 0.6745, 0.5975, 0.8297], ["O", 0.1256, 0.6509, 0.838], ["O", 0.8273, 0.0166, 0.7156], ["O", 0.349, 0.9346, 0.7391], ["O", 0.2853, 0.6325, 0.9594], ["O", 0.9707, 0.3315, 0.725], ["O", 0.6834, 0.1496, 0.7219], ["Hf", 0.8045, 0.324, 0.9319], ["Hf", 0.4203, 0.7373, 0.8761], ["O", 0.4684, 0.3707, 0.7235], ["O", 0.6982, 0.0393, 0.7756], ["O", 0.1855, 0.8549, 0.795], ["O", 0.0164, 0.0179, 0.9573], ["O", 0.0464, 0.2328, 0.8311], ["Hf", 0.1421, 0.4547, 0.7517], ["Hf", 0.4776, 0.5584, 0.8203], ["Hf", 0.1235, 0.1831, 0.927], ["O", 0.4902, 0.9955, 0.6705], ["O", 0.8436, 0.6987, 0.9597], ["O", 0.9561, 0.3811, 0.8503], ["O", 0.1679, 0.7704, 0.6678], ["O", 0.4699, 0.9016, 0.8488], ["O", 0.8846, 0.6301, 0.8628], ["Hf", 0.7949, 0.296, 0.8139], ["O", 0.8502, 0.798, 0.9095], ["O", 0.1468, 0.5893, 0.7821], ["O", 0.97, 0.0585, 0.7682], ["O", 0.2315, 0.6088, 0.896], ["Hf", 0.3391, 0.9911, 0.9308], ["Hf", 0.6488, 0.4955, 0.6945], ["Hf", 0.1486, 0.7716, 0.7523], ["O", 0.4956, 0.9913, 0.957], ["O", 0.3325, 0.5356, 0.7274], ["O", 0.1842, 0.3955, 0.6692], ["O", 0.6662, 0.3366, 0.9597]]}, "definitions": "The barrier for holes is the channel's valence edge less the insulator's, and that for electrons is the insulator's conduction edge less the channel's. By our own rule, the glass's valence edge passes over one filled level for every 20 anions, which in oxides usually puts it 0.2 to 0.7 eV under the highest, and with nitrogen can put it further. Its conduction edge passes over up to as many empty levels that are spread over fewer than ten atoms.", "run_times": ["r²SCAN and HSE06 on the channel's crystal in our DFT code (4 atoms): 11 s on 16 vCPUs (Intel Xeon).", "melt, quench and vibrations of the glass with PET-MAD, 6 runs (106 atoms): 1,720 to 1,969 s each on 4 vCPUs (AMD EPYC).", "r²SCAN relaxation of the glass in our DFT code, 6 runs (106 atoms): 198 to 349 s each on 16 vCPUs (AMD EPYC, Intel Xeon).", "levels of the glass in our DFT code, once with HSE06 and twice with dielectric-dependent PBE0, 6 runs (106 atoms): 651 to 879 s each on 16 vCPUs (AMD EPYC, Intel Xeon).", "melt and quench of the insulator on the channel with PET-MAD, 10 runs (283 atoms): 747 to 3,498 s each on 16 vCPUs (AMD EPYC, Intel Xeon).", "r²SCAN relaxation of the stack in our DFT code, 10 runs (373 atoms): 627 to 1,147 s each on 16 vCPUs (Intel Xeon)."]}